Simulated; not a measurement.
{"formula": "Sn2Bi2Po5", "space_group": "P-3m1", "property": "band gap", "method": {"name": "HSE06, without phonons or spin–orbit coupling, but for the values that name the coupling", "program": "dft", "known_error": "In our tests on 27 semiconductors to which it gave under 1 eV, HSE06 missed the measured gap by 0.2 eV on average."}, "notes": ["The change that spin–orbit coupling makes to the gap is from HSE06 made self-consistent with it.", "In our tests on 16 gaps under 4 eV, HSE06 with the coupling was 0.2 eV narrower than measured on average, and it can be 1 eV narrower in an ionic crystal.", "The remaining notes are on the crystal's structure and ground state.", "Nearly all the compounds of Po from which the hull is built are copies of like elements' compounds, so a missing competing phase is likelier than usual."], "caution": "Some of these results are doubtful; see the notes after them.", "structure": {"cell": {"a": 4.532, "c": 17.963}, "sites": [["Sn", "2d", "1/3", "2/3", 0.1061], ["Bi", "2c", 0, 0, 0.3262], ["Po", "1a", 0, 0, 0], ["Po", "2d", "1/3", "2/3", 0.4243], ["Po", "2d", "1/3", "2/3", 0.7898]], "relaxed_in": "r²SCAN+rVV10", "starting_structure": "a guess, made by putting other elements into another crystal's structure, with its cell estimated from like compounds, by learned potentials and a fit to DFT's volumes"}, "values": {"band_gap_eV": 0.08, "gap_type": "direct", "valence_top_at": "Γ", "conduction_bottom_at": "Γ", "least_direct_gap_eV": 0.08, "band_gap_with_spin_orbit_eV": 0.0}, "ground_state": {"method": "r²SCAN+rVV10", "program": "dft", "energy_above_hull_meV_per_atom": 6, "band_gap_eV": 0.0, "band_gap_with_spin_orbit_eV": 0.0, "magnetic_order": "none"}, "notes_on_the_results": {"notes": ["With the coupling, any gap is under 0.05 eV.", "The remaining notes are on the crystal's structure and ground state.", "The ground state's bands, in r²SCAN+rVV10, touch or overlap only slightly, and that functional can close a real gap.", "Spin–orbit coupling takes the ground state's density of states at the Fermi level from 0.00 to 0.09 per eV per atom."]}, "run_times": {"this_property": ["HSE06 single point with band energies, 8 runs (9 atoms): from 73 s (36 k-points, bands at 3 k-points) to 2.1 min (72 k-points, bands at 4 k-points) on 16 vCPUs (Intel Xeon), summing to 12 min.", "HSE06+SOC single point with band energies (9 atoms, 36 k-points, bands at 1 k-point): 4.8 min on 32 vCPUs (Intel Xeon).", "Together these used 5.8 vCPU-hours."]}}